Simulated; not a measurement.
{"fragment": "Al(CH3CH(CH2)CH3)3F", "formula": "AlC12H27F", "abbreviations": {"CH3CH(CH2)CH3": "isobutyl, C4H9"}, "face": "Al₃Ta(110)", "about": "Part of a network of reactions for the thermal atomic layer deposition of Al3Ta on itself. The slab was cut from the crystal at rev-vdW-DF2's lattice (a = 3.846, c = 8.550 Å), and is 8.1 Å thick, with its lowest 57% of atoms held and Al outermost. In rev-vdW-DF2 it had the lowest surface energy of 23 endings of 9 low-index faces that aren't polar, each in its smallest cell, at chemical potentials midway between those of the film's equilibria with its two neighbouring solids. In rev-vdW-DF2's tests of this slab with Cl, CO and an adatom, a finer k-mesh than the energies' moved an energy of adsorption by up to 0.01 eV (0.7%), a wider cell (where the site was the same) by 0.01 eV (0.6%), and more held layers by 0.04 eV (2.3%), where the percentages are of those energies' mean size.", "method": "Plane-wave PAW DFT. rev-vdW-DF2 made the structures and vibrations, from starts that learned potentials proposed, and r²SCAN+rVV10, optB88-vdW and RPBE are single points on those structures. optB88-vdW is close kin to rev-vdW-DF2, so their agreement shows little, and RPBE has no dispersion, so it binds large fragments too weakly. A star marks what is adsorbed. Each fragment is alone in its cell on a clean face, where a film that grows is crowded and rough. Energies are electronic, with no zero-point energy unless they say so. The slab is Al88Ta24, with its lowest 64 atoms held, in a cell of 1.86 nm² by 27.5 Å, with a dipole correction. Its k-mesh is 2×2 shifted for structures and 3×3 shifted for energies, which are extrapolated from a Gaussian smearing of 0.2 eV. Each energy had a search for lower electronic states. rev-vdW-DF2's also tested for a magnet, and the other methods have spin only where it found one. Free molecules and solids were relaxed in rev-vdW-DF2 too, in cells and meshes of their own, and each method has one cutoff for them and the slab. Atoms count as bonded within 1.22 times the sum of their covalent radii plus 0.1 Å, and hollows of different stacking aren't told apart. Wavenumbers are with the slab held still, so by the reduced mass the stretch of a bond to one of its atoms is too low, by up to about half where that atom is much the lighter.", "search": "The learned potential PET-MAD relaxed 112 starts, which were made by docking it at random sites. It then tried 96 changes to the lowest. Another learned potential relaxed 144 more starts. DFT relaxed 4 of the proposed structures.", "known_errors": ["Against 9 binding energies of H, O and small molecules on Ru, Rh and Ir, derived from measurements, the mean absolute error was 0.33 eV (29% of the mean size) in rev-vdW-DF2, 0.49 (43%) in r²SCAN+rVV10, 0.33 (29%) in optB88-vdW and 0.29 (25%) in RPBE. In rev-vdW-DF2, all of them were too strong. RPBE's error is mostly that of NH₃ and two alkanes, which it binds too weakly or not at all. In rev-vdW-DF2, 7 differences between them of over 0.2 eV (0.61 on average) were 25% off, and 100% had the right sign. So rev-vdW-DF2 missed our pass mark (0.2 eV and 25%, with differences under 50% off and 85% right in sign). Trends between faces are barely tested. No measured case had a halogen, a precursor or a large ligand, or was on Mo or a compound.", "In all 26 whole reactions that were checked against tabulated enthalpies (of metal halides, carbonyls and RuO₄), all four methods put the way from the gaseous precursor to the film too far uphill, by a mean 1.6 to 1.9 eV a molecule (47% to 57% of the mean size). Their spread doesn't show this error, and how it's shared among the steps is unknown.", "A random 75 early fragments were searched again, about three times as hard and from another seed. In rev-vdW-DF2 that found a state over 0.1 eV lower (3% of a mean formation energy) in 6 of them, by at most 0.8 eV. The larger ones among them had had about 50 to 65 starts on PET-MAD, where later ones have 112."], "first_starts_that_became_something_else_on_PET-MAD": {"Al(CH3CH(CH2)CH3)2F* + CH3CH(CH2)CH3*": 14, "Al(CH3CH(CH2)CH3)F* + 2 CH3CH(CH2)CH3*": 2, "Al(CH3CH(CH2)CH3)2* + CH3CH(CH2)CH3* + F*": 1}, "formation_energy_eV": {"reaction": "Al(solid) + 12 CH4(g) + HF(g) → Al(CH3CH(CH2)CH3)3F* + 11 H2(g)", "rev-vdW-DF2": 4.34, "r²SCAN+rVV10": 5.13, "optB88-vdW": 3.77, "RPBE": 8.02, "range": "4.25 eV, 80% of their mean size (1.36 eV without RPBE)", "signs": "agree"}, "in_rev-vdW-DF2": {"bonded": "C to 1 Al; F to 1 Al", "bonds_to_the_slab_Å": {"C2–Al(s)": [2.55], "F41–Al(s)": [1.83]}, "own_bonds_Å": {"Al1–C2": 2.05, "C2–C5": 1.52, "C5–C7": 1.53, "C5–C11": 1.53, "Al1–C15": 1.99, "C15–C18": 1.54, "C18–C20": 1.53, "C18–C24": 1.53, "Al1–C28": 1.99, "C28–C31": 1.54, "C31–C33": 1.53, "C31–C37": 1.53, "Al1–F41": 1.88}, "bader_charge_e": -1.04, "bader_charges_e": {"Al1": 2.32, "C2": -0.65, "C5": 0.08, "C7": 0.03, "C11": 0.02, "C15": -0.65, "C18": 0.1, "C20": 0.02, "C24": 0.01, "C28": -0.65, "C31": 0.08, "C33": 0.02, "C37": 0.02, "F41": -0.96}, "work_function_eV": {"clean": 4.01, "with_it": 4.26}, "largest_move_of_a_slab_atom_Å": 0.15, "poses_and_their_eV_above_it_on_the_structures_mesh": [["C to 1 Al; F to 1 Al", 0.0], ["F to 1 Al", 0.02], ["F to 1 Al", 0.08]], "structure_Å": "Al1 0.00 0.00 3.56; C2 1.53 -0.95 2.58; H3 0.87 -1.56 1.93; H4 1.96 -0.07 2.03; C5 2.64 -1.80 3.18; H6 3.25 -2.25 2.34; C7 2.07 -2.98 3.97; H8 2.87 -3.64 4.33; H9 1.39 -3.58 3.34; H10 1.50 -2.62 4.84; C11 3.62 -0.97 4.00; H12 4.06 -0.16 3.39; H13 3.11 -0.50 4.86; H14 4.44 -1.59 4.39; C15 0.46 1.42 4.88; H16 -0.41 1.53 5.56; H17 1.25 0.98 5.52; C18 0.92 2.83 4.44; H19 1.26 3.38 5.34; C20 -0.23 3.63 3.83; H21 -1.09 3.70 4.53; H22 -0.59 3.17 2.90; H23 0.09 4.66 3.59; C24 2.10 2.77 3.48; H25 2.95 2.20 3.90; H26 2.47 3.78 3.24; H27 1.81 2.29 2.53; C28 -1.53 -1.22 3.95; H29 -1.65 -1.33 5.05; H30 -1.29 -2.23 3.58; C31 -2.90 -0.80 3.36; H32 -2.79 -0.72 2.26; C33 -3.98 -1.85 3.64; H34 -4.95 -1.57 3.19; H35 -3.70 -2.84 3.24; H36 -4.13 -1.96 4.73; C37 -3.35 0.57 3.87; H38 -2.62 1.36 3.62; H39 -4.32 0.86 3.44; H40 -3.46 0.56 4.97; F41 -0.53 0.85 1.97; Al(s) 1.63 -0.90 0.04; Al(s) -0.55 0.82 0.14"}, "run_times": ["a search for a fragment's poses with the learned potential PET-MAD (153 atoms): 1,777 s on 16 vCPUs (AMD EPYC).", "relaxations with a learned potential, and not DFT (153 atoms): 42 s on one shared H100.", "rev-vdW-DF2 relaxation of a slab, 5 runs (112 to 153 atoms): 74 to 692 s each on 16 vCPUs (AMD EPYC, Intel Xeon).", "rev-vdW-DF2 single point on a slab, with a search for lower electronic states, 2 runs (112 atoms): 42 to 577 s each on 16 vCPUs (AMD EPYC).", "r²SCAN+rVV10 single point on a slab, with a search for lower electronic states, 2 runs (112 to 153 atoms): 257 to 517 s each on 16 vCPUs (AMD EPYC, Intel Xeon).", "optB88-vdW single point on a slab, with a search for lower electronic states, 2 runs (112 to 153 atoms): 103 to 319 s each on 16 vCPUs (AMD EPYC, Intel Xeon).", "RPBE single point on a slab, with a search for lower electronic states, 2 runs (112 to 153 atoms): 89 to 220 s each on 16 vCPUs (Intel Xeon).", "a run of the DFT code that needed more memory, 2 runs (153 atoms): 256 to 301 s each on 16 vCPUs (AMD EPYC).", "rev-vdW-DF2 single point on a slab, with a search for lower electronic states, 2 runs (153 atoms): 355 to 394 s each on 32 vCPUs (Intel Xeon).", "rev-vdW-DF2 force constants of an adsorbate by finite differences in the DFT code, 7 runs (153 atoms): 948 to 3,099 s each on 16 vCPUs (AMD EPYC, Intel Xeon)."]}